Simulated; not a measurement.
{"property": "how strain changes a hop's barrier", "host": "zinc-blende InP", "formula": "InP", "defect": "an interstitial Au", "symbol": "Au_i", "method": "Plane-wave PAW DFT, in a supercell of 256 sites with one k-point away from Γ, Gaussian smearing of 0.01 eV and no symmetry, at 0 K and without vibrations, dispersion or spin–orbit coupling. The starts are the lowest form and the highest saddle of the lowest path for long-range travel that a search with elastic bands had found in r²SCAN, without strain and with an older build. r²SCAN relaxed the atoms to 0.005 eV/Å without strain, and to 0.01 at each strain of the series. The saddle, to twice those forces, came from a minimum-mode search that tested its curvature and order once but not its ends, and was mostly followed by relaxations across that mode and our own Newton steps along it. HSE06 and PBEsol each moved the atoms again, without strain. Each method has its own lattice and elastic constants, and its cutoff's middle is 450 eV in r²SCAN, 390 eV in HSE06 and 390 eV in PBEsol. Each relaxed cell was searched for lower electronic states. A strained one starts from the unstrained structure and magnetic order, so another form may come lower under strain. Dipoles come from the stress less the perfect supercell's, averaged over the defect's own symmetry. Charged formation energies have Kumagai and Oba's correction, with r²SCAN's static permittivity and its slope in the strain. Their dipoles take the band edge's own slope, in place of the program's estimated offset. A barrier is a plain difference of energies.", "known_error": "This kind missed its check against measurements. The main methods missed five measured migration volumes, all small, by 93% of their mean size on average. Only one was in a host with a gap, germanium, where r²SCAN has the right sign but over twice the size. No saddle's anisotropy was checked. A migration volume can depend on the supercell's size, mostly in oxides and Ge. In r²SCAN a larger supercell changed 13 of 77 migration volumes by over 10% and 0.5 Å³, with a median of 19% among those. Ten of them were among the 32 in oxides, and two among the five in Ge.", "definitions": "Strain and stress are positive in tension. The conventional cell's a lies along x and its b in the plane of x and y, and tensors are listed as xx, yy, zz, yz, xz and xy. The elastic dipole is minus the formation energy's slope in the strain, with the atoms' chemical potentials fixed. The relaxation volume is that energy's slope in the pressure, where 1 Å³ is 6.24 meV/GPa. It's the crystal's change of volume at a fixed number of sites. An atom's listed neighbours are only its nearest, and may leave out bonds that are over about a tenth longer. A charged defect's values depend on where its electrons go, and have the Fermi level tied to the valence band's top unless they name the conduction band. Where a strain splits either edge, dipoles and slopes take its mean. The barrier is the saddle's energy over the lowest form's, which needn't lie beside it, and leaves out the defect's formation. The migration dipole is the saddle's less the mean over the lowest form's orientations, and a positive migration volume means that pressure raises the barrier. Under biaxial strain the crystal is a film on the named plane with a free face, and under uniaxial stress a bar along the named direction with free sides, both by linear elasticity. Slopes are for the printed orientation under each equivalent plane or direction. The series takes at each sign the one that lowers the energy most, as if the defect could turn, and does so for the form and the saddle separately, so it gives the easiest copy of this hop, which needn't be enough for long-range travel. The barrier's slopes hold only while a strain splits the lowest form's orientations by less than kT.", "notes": ["Another form lay within 0.15 eV of the lowest, and could fall below it under strain.", "This charge needn't be the stable one at a given Fermi level."], "host_crystal": {"space_group": "F-43m", "a_b_c_Å": {"r²SCAN": [5.907, 5.907, 5.907], "HSE06": [5.902, 5.902, 5.902], "PBEsol": [5.878, 5.878, 5.878]}, "volume_per_atom_Å3": {"r²SCAN": 25.76, "HSE06": 25.7, "PBEsol": 25.39}, "bulk_modulus_GPa": {"r²SCAN": 68, "HSE06": 69, "PBEsol": 67}, "elastic_constants_in_r²SCAN_GPa": {"C11": 98, "C12": 53, "C44": 46}, "band_gap_eV": {"r²SCAN": 1.03, "HSE06": 1.36, "PBEsol": 0.57}, "gap_under_pressure_meV_per_GPa": {"r²SCAN": 85.5, "HSE06": 88.5, "PBEsol": 80.2}}, "lowest_form": {"charge": 1, "net_spin_μB": 0, "structure_in_r²SCAN": {"point_group_within_0.04_Å": "3m", "in_words": "One Au lies between the sites, with 3 P at 2.50 Å and 3 In at 2.75 Å.", "nearest_atoms_Å": ["Au 0.00 0.00 0.00", "P -0.96 -0.96 2.10", "P 2.10 -0.96 -0.96", "P -0.96 2.10 -0.96", "In 0.60 0.60 -2.62", "In 0.60 -2.62 0.60", "In -2.62 0.60 0.60"]}, "Bader_charges_and_volumes_in_r²SCAN": "Au -0.27 e and 22.8 Å³; the perfect host's In +0.98 e and 21.6 Å³; the perfect host's P -0.98 e and 30.0 Å³", "elastic_dipole_eV": {"r²SCAN": [8.3, 8.3, 8.3, -0.1, -0.1, -0.1], "HSE06": [8.2, 8.2, 8.2, -0.2, -0.2, -0.2], "PBEsol": [7.8, 7.8, 7.8, -0.1, -0.1, -0.1]}, "relaxation_volume_Å3": {"r²SCAN": 19.4, "HSE06": 19.1, "PBEsol": 18.8}, "relaxation_volume_with_the_Fermi_level_at_the_conduction_band_Å3": {"r²SCAN": 33.1, "HSE06": 33.2, "PBEsol": 31.7}}, "saddle": {"charge": 1, "net_spin_μB": 0, "structure_in_r²SCAN": {"point_group_within_0.04_Å": "mm2", "in_words": "One Au lies between the sites, with 1 P at 2.52 Å, 2 In at 2.67 Å, 2 In at 2.89 Å and 4 P at 3.01 Å. The host's other largest moves are In by 0.34 Å and In by 0.34 Å.", "nearest_atoms_Å": ["Au 0.00 0.00 0.00", "P 0.00 -2.52 0.00", "In 1.71 -1.14 1.71", "In -1.71 -1.15 -1.71", "In 1.50 1.97 -1.50", "In -1.50 1.97 1.50", "P -0.04 0.43 -2.98", "P 2.98 0.43 0.04", "P -2.98 0.43 -0.04", "P 0.04 0.43 2.98"]}, "Bader_charges_and_volumes_in_r²SCAN": "Au -0.17 e and 21.8 Å³", "elastic_dipole_eV": {"r²SCAN": [7.7, 7.0, 7.7, 0.0, 2.0, 0.0], "HSE06": [7.3, 7.0, 7.3, 0.0, 1.9, 0.0], "PBEsol": [6.9, 6.7, 6.9, 0.0, 1.8, 0.0]}, "relaxation_volume_Å3": {"r²SCAN": 17.5, "HSE06": 16.6, "PBEsol": 16.3}, "relaxation_volume_with_the_Fermi_level_at_the_conduction_band_Å3": {"r²SCAN": 31.2, "HSE06": 30.8, "PBEsol": 29.2}}, "hop": {"largest_moves_between_its_ends": "Au by (-1.9, 0.0, 1.9) Å", "barrier_eV": {"r²SCAN": 0.67, "HSE06": 0.65, "PBEsol": 0.59}, "migration_dipole_eV": {"r²SCAN": [-0.6, -1.2, -0.6, 0.0, 2.0, 0.0], "HSE06": [-0.9, -1.3, -0.9, 0.0, 1.9, 0.0], "PBEsol": [-1.0, -1.2, -1.0, 0.0, 1.8, 0.0]}, "migration_volume_Å3": {"r²SCAN": -1.9, "HSE06": -2.4, "PBEsol": -2.5}, "slopes_of_the_barrier": {"meV_per_%_of_biaxial_strain": {"(0 0 1), (1 0 0)": {"r²SCAN": 12, "HSE06": 12, "PBEsol": 11}, "(0 1 0)": {"r²SCAN": -1, "HSE06": 5, "PBEsol": 6}}, "meV_per_%_of_strain_under_uniaxial_stress": {"[1 1 0], [1 -1 0], [0 1 1], [0 1 -1]": {"r²SCAN": 6, "HSE06": 6, "PBEsol": 5}, "[1 0 -1]": {"r²SCAN": 20, "HSE06": 22, "PBEsol": 21}, "[1 0 1]": {"r²SCAN": -21, "HSE06": -17, "PBEsol": -15}}}, "classical_rates_with_an_assumed_prefactor_of_1e13_per_s": {"at_400_°C": {"log10_of_hops_per_s": {"r²SCAN": 8.0, "HSE06": 8.2, "PBEsol": 8.6}, "factor_at_1_GPa_of_pressure": {"r²SCAN": 1.2, "HSE06": 1.3, "PBEsol": 1.3}, "range_of_the_methods_in_decades": 0.6}}}, "agreement_of_the_methods": "Each of the defect's volumes and slopes has 3 methods. Of the 8 that aren't close to zero, they agree on every sign, and their range is a median 7% of the largest size.", "series_in_r²SCAN": {"hydrostatic_pressure": {"volume_change_%": [-1.5, 0.0, 1.5], "pressure_GPa": [1.06, 0.0, -0.99], "lowest_form": {"mean_distance_from_Au_to_its_3_nearest_P_Å": [2.496, 2.504, 2.511]}, "saddle": {"mean_distance_from_Au_to_its_1_nearest_P_Å": [2.523, 2.517, 2.506]}, "barrier_eV": [0.656, 0.67, 0.681]}, "biaxial_strain_on_(0 0 1)_unless_another_is_named": {"strain_%": [-2.0, -1.0, 0.0, 1.0, 2.0], "stress_GPa": [-1.98, -0.96, 0.0, 0.9, 1.75], "volume_change_per_unit_strain": 0.91, "lowest_form": {"mean_distance_from_Au_to_its_3_nearest_P_Å": [2.495, 2.498, 2.504, 2.508, 2.513]}, "saddle": {"plane": ["(0 0 1)", "(0 0 1)", null, "(0 1 0)", "(0 1 0)"], "mean_distance_from_Au_to_its_1_nearest_P_Å": [2.524, 2.514, 2.517, 2.493, 2.511]}, "barrier_eV": [0.611, 0.648, 0.67, 0.66, 0.627]}, "uniaxial_stress_along_[1 1 0]_unless_another_is_named": {"strain_%": [-1.0, 0.0, 1.0], "stress_GPa": [-0.94, 0.0, 0.91], "volume_change_per_unit_strain": 0.45, "lowest_form": {"direction": ["[1 1 0]", null, "[1 -1 0]"], "mean_distance_from_Au_to_its_3_nearest_P_Å": [2.503, 2.504, 2.508]}, "saddle": {"direction": ["[1 0 -1]", null, "[1 0 1]"], "mean_distance_from_Au_to_its_1_nearest_P_Å": [2.515, 2.517, 2.486]}, "barrier_eV": [0.65, 0.67, 0.648]}}, "run_times": ["r²SCAN relaxation and search for lower states of the perfect supercell, in the DFT code (256 atoms): 167 s on 32 vCPUs (AMD EPYC).", "r²SCAN relaxation and search for lower states, in the DFT code (257 atoms): 431 s on 32 vCPUs (AMD EPYC 9755).", "r²SCAN relaxations and searches for lower states under strain of the perfect supercell, in the DFT code, 7 runs (256 atoms): 262 to 529 s each on 32 vCPUs (AMD EPYC).", "r²SCAN relaxations and searches for lower states under strain, in the DFT code (257 atoms): 4,486 s on 32 vCPUs (Intel Xeon Platinum 8488C).", "r²SCAN saddle search and search for lower states, in the DFT code (257 atoms): 1,411 s on 32 vCPUs (AMD EPYC 9755).", "r²SCAN saddle searches and searches for lower states under strain, in the DFT code (257 atoms): 2,891 s on 32 vCPUs (Intel Xeon 6975P-C).", "HSE06 relaxation and search for lower states of the perfect supercell, in the DFT code (256 atoms): 72 s on one H200.", "HSE06 relaxation and search for lower states, in the DFT code (257 atoms): 83 s on one H100.", "HSE06 saddle search and search for lower states, in the DFT code (257 atoms): 74 s on one H100.", "PBEsol relaxation and search for lower states of the perfect supercell, in the DFT code (256 atoms): 129 s on 32 vCPUs (AMD EPYC).", "PBEsol relaxation and search for lower states, in the DFT code (257 atoms): 210 s on 32 vCPUs (AMD EPYC 9755).", "PBEsol saddle search and search for lower states, in the DFT code (257 atoms): 206 s on 32 vCPUs (AMD EPYC 9755)."]}